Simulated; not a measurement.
{"formula": "ScMgIn", "space_group": "P6_3/mmc", "property": "optical response and colour of a metal", "method": {"name": "r²SCAN", "program": "dft", "known_error": "In our tests on 21 metals, its reflectance near 633 nm missed the measured one by 4 percentage points in the median, but by 19 to 28 in copper, TiN and AuAl₂, and in an earlier test by 38 in VN."}, "notes": ["The spectrum is that of independent particles, without local fields or spin–orbit coupling. The free electrons' damping isn't calculated, but taken as 0.1 eV. The transitions between bands are smeared by 0.1 eV, and their lifetimes, which would smooth peaks and dips, are left out.", "A reflectance is a flat surface's at normal incidence, and the colour is that of its mirror reflection in daylight. They and ε are means over polarisations. The film is free-standing and has that mean ε, and the sunlight is AM1.5G. The sphere is far smaller than the wavelength, and a value for a range is a mean over photon energy. The dip is the lowest clear local minimum from 390 to 750 nm, and its place is only rough.", "These are the figures of the magnetic order that is given, and can change much with that order. The plasma energy and colour can be far off if the moments are false.", "The lowest plasmon is taken as the first energy at which ε₁ rises through zero with an ε₂ under 2, or under 5 if that zero is sharp. The strongest peak of energy loss can lie far higher. Over 8 eV ε₁ often grazes zero, so the plasmon can be many eV wide, and another zero could have counted. Its energy hasn't been tested against measurement."], "caution": "The crystal's structure or ground state is in some doubt; see the notes after the results.", "structure": {"cell": {"a": 4.843, "c": 6.568}, "sites": [["Sc", "2a", 0, 0, 0], ["Mg", "2c", "1/3", "2/3", 0.25], ["In", "2d", "1/3", "2/3", 0.75]], "relaxed_in": "r²SCAN", "starting_structure": "a calculated one from the Alexandria database"}, "values": {"unscreened_plasma_energy_of_free_electrons_eV": 3.57, "least_unscreened_plasma_energy_over_polarisations_eV": 3.48, "polarisation_of_plasmon_and_onset": "none, as they are those of the mean ε", "lowest_plasmon_eV": 12.42, "interband_onset_eV": null, "reflectance_percent": {"450 nm": 44, "550 nm": 41, "633 nm": 48, "650 nm": 51}, "permittivity_at_633_nm": {"ε1": -1.6, "ε2": 13}, "dip_in_reflectance": {"wavelength_nm": 520, "reflectance_percent": 40}, "interband_ε2": {"0.5 eV": 40, "0.75 eV": 42, "1 eV": 33, "1.25 eV": 24, "1.5 eV": 24, "2 eV": 12, "3 eV": 17, "5 eV": 6.6}, "plasmonic_quality_−ε1/ε2_at_633_nm": 0.13, "colour_CIELAB": {"L*": 71, "a*": 7, "b*": -2, "C*": 7}, "sunlight_absorbed_by_an_opaque_piece_percent": 46, "daylight_through_a_10_nm_film_percent": 36, "width_of_hyperbolic_range_eV": 0.0, "absorption_of_a_small_sphere_in_water_um2_per_um3": {"400 to 700 nm": 16, "700 to 1350 nm": 5.9}, "mean_interband_ε2_from_800_to_2500_nm": 32}, "ground_state": {"method": "r²SCAN", "program": "dft", "energy_above_hull_meV_per_atom": 4, "magnetic_order": "ferromagnetic", "kind_of_order_is_decided_in_this_method": false}, "notes_on_the_results": {"notes": ["The free electrons' plasma energy is 3.57 eV (3.5 across c and 3.8 along c). The mean ε₁ first rises through zero at 0.64 eV, but with an ε₂ of 35 that is too damped to count as a plasmon. The lowest zero that is sharp, or has little loss, is the plasmon at 12.42 eV.", "Up to 8 eV, the mean ε₂ of the transitions between bands has local peaks of 48 at 0.8 eV and 19 at 3.9 eV. It is already over 1 at 0.3 eV, the lowest energy that is looked at, so no onset is given. A clear window, in which it stays under 1 just above the plasmon, is looked for only where the plasmon lies under 5 eV.", "At 633 nm, by axis, ε is −2.2 + 15i across c and −0.57 + 8.6i along c. Depending on the polarisation, it reflects 52% across c and 41% along c, a contrast of 11 points.", "The absorption of a small sphere of it in water has no strong, clear peak between 0.5 and 5 eV, but rises to 65 μm² per μm³ by 5 eV. The sphere's plasmon needs ε₁ near −3.5 and a small ε₂.", "From 3.13 eV to 3.88 eV, ε₁ is negative for one polarisation and positive for another, and that is the widest of several such stretches. But to count as hyperbolic it has to be larger in size than ε₂ in both, and no such range is 0.05 eV wide. Within that stretch it comes nearest at 3.32 eV, where ε is −1.7 + 15i across c and 4.5 + 10i along c.", "The remaining notes are on the crystal's structure and ground state.", "Learned potentials relaxed some other structures of this formula and put them higher, and DFT didn't calculate them, so one may still be lower.", "The magnetic order is undecided, since the lowest states are too close to rank with confidence. DFT often gives a metal weak moments that the real one lacks, so this one's may not be real."]}, "run_times": {"this_property": ["r²SCAN single point with independent-particle optics (6 atoms, 800 k-points, 84 bands, k·p interpolation between the k-points, spin-polarised): 2.4 min on 4 vCPUs (AMD EPYC)."]}}